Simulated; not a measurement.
{"formula": "Zr(H2PO4)(PO4)·2H2O", "space_group": "P2_1", "property": "dielectric response", "method": {"name": "r²SCAN perturbation theory for the field, and r²SCAN+rVV10 finite displacements for the vibrations, at 0 K", "program": "dft", "known_error": "In our tests against measurements, in r²SCAN, electronic permittivities under 5, in transition metals' compounds, were typically 10% off (4 crystals), and static ones under 20 were 4% off (85, mostly measured at room temperature), but no tested crystal was molecular or hydrogen-bonded."}, "notes": ["Harmonic stretches of bonds to H lie several per cent above the real ones.", "Any group that turns in the real crystal, and would add to the static permittivity, is held here in one orientation.", "The indices and the reflectance, at normal incidence, hold well below the gap and above the vibrations, and the polarisability is by Clausius and Mossotti's relation. A single permittivity is a mean over directions, and the single index and the reflectance follow from the mean electronic permittivity. The principal indices are listed lowest first, and the birefringence is their spread.", "Tensors have x along a and y in the plane of a and b, and a Born tensor is that of the atom at its site's listed position, with a row for each direction of the field. An element's sites are numbered in the structure's order.", "The listed frequencies are harmonic, at Γ and transverse, with each degenerate set given once. Stability away from Γ wasn't calculated.", "The static permittivity is for a cell that keeps its shape, so it leaves out any part from a piezoelectric strain.", "The remaining notes are on the crystal's structure and ground state.", "The gap in r²SCAN+rVV10 is typically 20 to 30% too narrow, by our tests."], "caution": "The crystal's structure or ground state is in some doubt; see the notes after the results.", "values": {"static_permittivity": 7.15, "electronic_permittivity": 2.5, "ionic_permittivity": 4.65, "refractive_index": 1.58, "principal_refractive_indices": [1.556, 1.572, 1.617], "birefringence": 0.061, "reflectance_below_the_gap": 0.051, "electronic_polarisability_Å3_per_formula_unit": 17.0, "static_permittivity_tensor": [[6.92, 0, 0.17], [0, 7.37, 0], [0.17, 0, 7.16]], "electronic_permittivity_tensor": [[2.61, 0, 0], [0, 2.47, 0], [0, 0, 2.42]], "born_charges_e": [{"site": "Zr", "mean": 5.3, "tensor": [[5.9, 0.04, 0.31], [-0.06, 5.53, 0.35], [-0.32, -0.03, 4.49]]}, {"site": "H1", "mean": 0.65, "tensor": [[0.37, -0.05, 0.24], [-0.09, 0.43, -0.28], [0.27, -0.21, 1.16]]}, {"site": "H2", "mean": 0.53, "tensor": [[0.51, -0.08, -0.26], [-0.02, 0.31, 0.08], [-0.26, 0.13, 0.78]]}, {"site": "H3", "mean": 0.56, "tensor": [[0.27, 0.05, -0.08], [0.06, 0.52, -0.29], [-0.11, -0.26, 0.89]]}, {"site": "H4", "mean": 0.54, "tensor": [[0.35, -0.05, 0.07], [-0.08, 0.7, -0.2], [0.1, -0.17, 0.56]]}, {"site": "H5", "mean": 0.71, "tensor": [[1.23, 0.27, 0.15], [0.19, 0.41, 0.02], [0.39, 0.12, 0.5]]}, {"site": "H6", "mean": 0.78, "tensor": [[1.08, 0.48, 0.15], [0.67, 0.79, 0.17], [0.25, 0.2, 0.46]]}, {"site": "P1", "mean": 4.21, "tensor": [[4.45, -0.01, -0.32], [-0.01, 4.74, -0.14], [0.22, 0.01, 3.44]]}, {"site": "P2", "mean": 3.61, "tensor": [[4.39, -0.12, -0.11], [0.08, 2.83, -0.01], [-0.04, -0.53, 3.61]]}, {"site": "O1", "mean": -2.01, "tensor": [[-3.1, 0.02, 1.62], [-0.09, -1.13, 0.12], [1.1, 0, -1.8]]}, {"site": "O2", "mean": -1.88, "tensor": [[-2.72, 0.41, -0.88], [0.28, -0.96, 0.22], [-0.71, 0.27, -1.97]]}, {"site": "O3", "mean": -1.13, "tensor": [[-1.13, -0.07, -0.03], [-0.05, -0.84, 0.24], [-0.2, 0, -1.42]]}, {"site": "O4", "mean": -2.1, "tensor": [[-1.07, -0.07, 0.04], [-0.14, -3.71, -0.51], [-0.04, -0.51, -1.53]]}, {"site": "O5", "mean": -2.05, "tensor": [[-1.12, 0.07, -0.01], [0.15, -3.72, 0.7], [-0.05, 0.64, -1.29]]}, {"site": "O6", "mean": -1.12, "tensor": [[-0.9, -0.3, -0.21], [-0.33, -1.1, 0.03], [-0.27, 0, -1.37]]}, {"site": "O7", "mean": -1.34, "tensor": [[-1.33, 0.36, -0.05], [0.32, -1.8, 0.03], [-0.12, 0.28, -0.89]]}, {"site": "O8", "mean": -1.36, "tensor": [[-1.45, 0.1, -0.31], [0.05, -0.76, -0.16], [-0.37, -0.11, -1.88]]}, {"site": "O9", "mean": -1.91, "tensor": [[-2.77, 0.4, 1.23], [0.36, -1.03, -0.27], [1.23, -0.35, -1.95]]}, {"site": "O10", "mean": -1.98, "tensor": [[-2.95, 0.01, -1.52], [-0.07, -1.19, -0.12], [-1.06, 0, -1.79]]}], "infrared_active_frequencies_cm-1": [49, 53, 60, 61, 83, 88, 89, 98, 104, 106, 113, 117, 127, 130, 149, 155, 157, 161, 162, 170, 174, 193, 195, 211, 216, 221, 235, 242, 242, 251, 251, 263, 270, 312, 325, 329, 330, 333, 349, 356, 364, 371, 389, 398, 401, 411, 414, 421, 426, 499, 507, 519, 522, 528, 536, 542, 553, 573, 574, 594, 604, 614, 632, 642, 666, 681, 713, 716, 724, 870, 877, 913, 925, 927, 931, 943, 990, 1007, 1014, 1016, 1018, 1019, 1020, 1045, 1062, 1070, 1077, 1086, 1090, 1136, 1214, 1235, 1262, 1295, 1303, 1570, 1575, 1657, 1658, 2941, 2945, 3087, 3095, 3384, 3426, 3528, 3549, 3569, 3578, 3602, 3612], "permittivity_that_each_adds": [0.0, 0.06, 0.03, 0.0, 0.01, 0.09, 0.02, 0.1, 0.04, 0.01, 0.16, 0.02, 0.12, 0.12, 0.04, 0.0, 0.14, 0.01, 0.2, 0.04, 0.03, 0.04, 0.0, 0.0, 0.14, 0.03, 0.16, 0.22, 0.02, 0.29, 0.02, 0.53, 0.0, 0.0, 0.14, 0.07, 0.31, 0.28, 0.03, 0.06, 0.02, 0.01, 0.02, 0.0, 0.0, 0.0, 0.0, 0.02, 0.0, 0.03, 0.0, 0.01, 0.03, 0.02, 0.0, 0.0, 0.05, 0.0, 0.0, 0.0, 0.0, 0.04, 0.0, 0.01, 0.0, 0.01, 0.0, 0.03, 0.04, 0.01, 0.0, 0.01, 0.02, 0.0, 0.02, 0.0, 0.01, 0.14, 0.02, 0.13, 0.05, 0.01, 0.0, 0.03, 0.02, 0.03, 0.0, 0.0, 0.08, 0.01, 0.02, 0.0, 0.0, 0.01, 0.0, 0.0, 0.0, 0.0, 0.0, 0.01, 0.01, 0.02, 0.0, 0.0, 0.01, 0.0, 0.0, 0.0, 0.0, 0.01, 0.0], "other_optical_frequencies_cm-1": [], "highest_polar_longitudinal_frequency_cm-1": 3621}, "structure": {"cell": {"a": 5.384, "b": 6.604, "c": 12.225, "beta": 101.04}, "sites": [["Zr", "2a", 0.1814, 0.0026, 0.369], ["H", "2a", -0.0576, 0.8523, 0.9711], ["H", "2a", 0.0051, 0.9206, 0.0948], ["H", "2a", 0.1675, 0.431, 0.2221], ["H", "2a", 0.111, 0.5953, 0.1274], ["H", "2a", 0.3535, 0.9218, 0.0385], ["H", "2a", 0.4847, 0.5933, 0.1855], ["P", "2a", 0.245, 0.5037, 0.4423], ["P", "2a", 0.3814, 0.4095, 0.8087], ["O", "2a", 0.0825, 0.4995, 0.5321], ["O", "2a", 0.1157, 0.4955, 0.775], ["O", "2a", 0.0649, 0.8334, 0.041], ["O", "2a", 0.1859, 0.3187, 0.3652], ["O", "2a", 0.1864, 0.6916, 0.3693], ["O", "2a", 0.2137, 0.4761, 0.1526], ["O", "2a", 0.3553, 0.175, 0.7958], ["O", "2a", 0.4678, 0.466, 0.9345], ["O", "2a", 0.4296, -0.0066, 0.257], ["O", "2a", 0.4752, 0.0027, 0.502]], "relaxed_in": "r²SCAN+rVV10", "starting_structure": "a measured one from the Crystallography Open Database"}, "ground_state": {"method": "r²SCAN+rVV10", "program": "dft", "energy_above_hull_meV_per_atom": 14, "magnetic_order": "none"}, "notes_on_the_results": {"notes": ["Light that passes straight through the layers has indices of 1.572 and 1.617, which differ by 0.045.", "For a field straight across the layers the static permittivity is 7.16. Of the 4.65 that the ions add to the mean permittivity, 0.53 comes from the vibration at 263 cm⁻¹ (kinetic energy 53% O and 42% Zr). The lowest vibration that adds 0.1 or more is at 98 cm⁻¹ (69% O and 25% Zr), and adds 0.10. The polar vibrations' mean frequency, weighted by what each adds and taken over inverse squares, is 202 cm⁻¹. That leaves out those under 83 cm⁻¹, which together add only 0.10.", "The lowest optical vibration's kinetic energy is 77% O and 11% P, and the highest one's 93% H.", "The remaining notes are on the crystal's structure and ground state.", "The crystal's relaxation moved far from the starting structure."]}, "run_times": {"this_property": ["r²SCAN+rVV10 finite-difference Γ-point phonons with their ground state (38 atoms, 24 k-points): 25 s on one H100 GPU.", "r²SCAN DFPT permittivity and Born charges with their ground state (38 atoms, 24 k-points, further k-points of its own for the field's response): 55 s on 4 vCPUs (AMD EPYC 9R45).", "Together these used 3.7 vCPU-minutes and 25 s of an H100."]}}